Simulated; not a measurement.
{"title": "InCH₃(g) → InCH₃*, on GaP(110)", "sort": "adsorption of a growth species", "process": "epitaxy on GaP from the vapour, or its doping, pretreatment or contamination", "equation": "InCH₃(g) → InCH₃*", "surface": "GaP(110): unreconstructed, and the face of cleavage rather than the usual one of growth. It is clean. In the equation, * marks a group on the surface.", "molecules": ["monomethylindium"], "series": [{"series": "adsorption of a growth species, as the reaction changes (crystal: GaP; face: (110); cover: none)", "what_changes": "the reaction", "here": "InCH₃(g) → InCH₃*"}, {"series": "adsorption of a growth species, as the crystal changes (reaction: InCH₃(g) → InCH₃*; face: (110); cover: none)", "what_changes": "the crystal", "here": "GaP"}, {"series": "adsorption of a growth species, as the face changes (reaction: InCH₃(g) → InCH₃*; crystal: GaP; cover: none)", "what_changes": "the face", "here": "(110)"}], "method": {"slab": "The slab has 5 atomic layers, and was built at the bulk's r²SCAN+rVV10 lattice constants. Its lowest layer is held, as is the underside's ending of H. The top's reconstruction and cover were chosen, and weren't tested against others. For this record DFT relaxed all but the 24 held atoms of the slab's 72 (Ga₃₀P₃₀H₁₂), in a periodic cell of 11.53 by 10.87 Å at 90° (1.25 nm²) that is 25 Å high. Any DFT that went into making the slab beforehand, as for its lattice constants, was done in our DFT code, another plane-wave PAW code.", "dft": "Plane-wave PAW DFT in VASP 6.6.1, with a cutoff of 500 eV, a 2×2 mesh of k-points shifted from Γ by 0.5 and 0.5 of a step, Gaussian smearing of 0.02 eV and a dipole correction. Each gas is one molecule in a box, at the same cutoff. The PAW datasets are VASP's C_GW_new, Ga_d, H_GW, In_d and P_h, whose projectors are applied in real space on slabs. Structures were converged on r²SCAN+rVV10's own forces, to 0.03 eV/Å unless a doubt says otherwise, by our optimiser, in which a learned potential only chooses the next point. Each energy is then a single point from a fresh start, with its total moment held at a whole number. Where a closed shell on a slab had orbitals that polarise easily, or a narrow gap, a start with opposed moments was tried too, and a triplet if that won, if the gap was narrow or, in r²SCAN+rVV10, if one atom had filled and empty levels close together. A molecule with a small gap was tried at other total moments. Other methods began from r²SCAN+rVV10's moments, and on a slab kept an open shell's total. The lowest state is given, and that search can miss a lower one. The values in HSE06-D3(BJ), rev-vdW-DF2 and RPBE are such single points on r²SCAN+rVV10's structures, and not those methods' own minima or saddles. RPBE has no dispersion term, so can put a state that dispersion binds, as it does a large adsorbed molecule, far too high. Short launches in RPBE start each run, seed its spins, and print the charges of r²SCAN+rVV10's orbitals, which they then hold still. Their energies and forces, of which VASP can warn, aren't used.", "search": "Where a state's sites or forms were searched, that was done with the potential PET-MAD (PET-MAD-S 1.6, learned from r²SCAN without spin), with D3(BJ) added. DFT relaxed the lowest few, and its lowest is given, passing over any that were seen to have split or swapped atoms. A lower form may exist."}, "known_errors": ["This sort of step hasn't been checked against measurements. Where 17 of our saddles' energies from the gas were set against experiments, mostly for small molecules on silicon and metals, r²SCAN+rVV10 was off by 0.38 eV on average (70% of their mean size), and too low in 16. On the same structures the error was 0.30 eV (55%) in rev-vdW-DF2, 0.28 eV (51%) in RPBE. These checks, and any counts of repeated searches, are from calculations in our DFT code, another code. On our DFT code's structures for 81 cases, VASP's barriers and energies differed from that code's by a mean 0.016 eV in r²SCAN+rVV10 (1.4% of their mean size), by 0.009 eV or less in HSE06-D3(BJ) and RPBE (under 1%), and by 0.031 eV in rev-vdW-DF2 (3%). In the 38 quickest of 64 cases that were repeated whole, r²SCAN+rVV10's values differed by a median 0.013 eV (1%). But three of those searches ended with another path or site, and had values up to fourfold, or 1.5 eV, apart.", "In our DFT code, a finer k-mesh moved barriers and reaction energies by under 0.01 eV on average (under 1%), and by 0.17 eV at most.", "Energies are electronic ones, extrapolated to no smearing, with no zero-point, thermal or entropy terms and no spin–orbit coupling. They hold for this slab and coverage, and the slab's size wasn't varied for this case."], "values": [{"quantity": "adsorption energy", "definition": "The energy with the molecule in the lowest place that was found, less that of the surface and the molecule apart, so it's negative where it binds. No path from the gas was calculated.", "eV": {"r²SCAN+rVV10": -2.08, "HSE06-D3(BJ)": -2.15, "rev-vdW-DF2": -1.81, "RPBE": -1.21}, "agreement": "The slab's 3 methods with dispersion agree on the sign, and span 0.34 eV, or 16% of r²SCAN+rVV10's value. RPBE, without dispersion, has the same sign as r²SCAN+rVV10."}], "notes": ["HSE06-D3(BJ)'s exact exchange is on VASP's coarser grid (PRECFOCK = Fast). "], "states": {"about": "All of these are r²SCAN+rVV10's, unless a key names another method. An atom's number is its place in the cell, and a bonded neighbour is any atom within about 1.3 times the sum of the covalent radii, which at a saddle can be a mere contact. A slab's gap and edges are those of the whole thin slab at its k-points, surface states and underside included, so they aren't the material's own. Those points omit Γ, so they can overstate even the slab's gap, and serve only to compare states. Where a molecule has no bound empty level, its LUMO is a state of its box. The dipole is the whole cell's, and is positive where its positive end is on top. Bader's charges are from VASP's smooth valence density, in basins that critic2 found, and in tests lay up to 0.23 e from those of our DFT code (about 6% of Si's, and 10% of H's). ", "each": [{"state": "the surface", "formula": "Ga₃₀P₃₀H₁₂", "forms_relaxed_by_dft": 1, "gap_eV": {"r²SCAN+rVV10": 1.88, "HSE06-D3(BJ)": 2.34}, "band_edges_from_the_vacuum_eV": {"r²SCAN+rVV10": {"highest_filled": -5.79, "lowest_empty": -3.92}, "HSE06-D3(BJ)": {"highest_filled": -6.03, "lowest_empty": -3.69}}, "dipole_e_Å": -0.24}, {"state": "InCH₃ in the gas", "formula": "InCH₃", "bonded_neighbours_Å": {"In1": "C2 2.24", "C2": "H4 1.10, H5 1.10, H3 1.10, In1 2.24"}, "bader_charges_e": {"In1": 0.51, "C2": -0.32}, "homo_lumo_gap_eV": {"r²SCAN+rVV10": 2.74, "HSE06-D3(BJ)": 3.21}}, {"state": "InCH₃ on the surface", "formula": "Ga₃₀InP₃₀CH₁₅", "forms_relaxed_by_dft": 2, "bonded_neighbours_Å": {"In73": "C74 2.17, Ga11 2.67, P3 2.96, P2 2.97", "C74": "H77 1.09, H76 1.09, H75 1.09, In73 2.17"}, "bader_charges_e": {"In73": 0.74, "C74": -0.38}, "gap_eV": {"r²SCAN+rVV10": 1.83, "HSE06-D3(BJ)": 2.3}, "band_edges_from_the_vacuum_eV": {"r²SCAN+rVV10": {"highest_filled": -5.4, "lowest_empty": -3.57}, "HSE06-D3(BJ)": {"highest_filled": -5.64, "lowest_empty": -3.35}}, "dipole_e_Å": 0.0, "positions_Å": "P2 3.90 1.12 15.09; P3 7.63 1.13 15.09; Ga11 5.77 -2.78 14.96; In73 5.77 -0.65 16.56; C74 5.77 0.46 18.42; H75 4.89 0.19 19.01; H76 6.67 0.22 18.99; H77 5.75 1.53 18.22"}]}, "run_times": ["relaxations with the learned potential PET-MAD and D3(BJ) (77 atoms): 106 s on 8 vCPUs (Intel Xeon).", "r²SCAN+rVV10 relaxation in VASP, with the learned potential PET-MAD choosing the steps, 3 runs (72 to 77 atoms): 787 to 1,057 s each on 32 vCPUs (AMD EPYC, Intel Xeon).", "r²SCAN+rVV10 single point in VASP, after a rough start in RPBE, 3 runs (72 to 77 atoms): 441 to 608 s each on 32 vCPUs (AMD EPYC, Intel Xeon).", "rev-vdW-DF2 single point in VASP, after a rough start in RPBE, 2 runs (72 to 77 atoms): 246 to 280 s each on 32 vCPUs (AMD EPYC).", "RPBE single point in VASP, after a rough start in RPBE, 2 runs (72 to 77 atoms): 159 to 244 s each on 32 vCPUs (AMD EPYC).", "HSE06-D3(BJ) single point in VASP, after a rough start in RPBE, 2 runs (72 to 77 atoms): 1,335 to 2,114 s each on 32 vCPUs (AMD EPYC).", "r²SCAN+rVV10 relaxation of a molecule in VASP, with the learned potential PET-MAD choosing the steps (5 atoms): 297 s on 8 vCPUs (Intel Xeon).", "r²SCAN+rVV10 single point of a molecule in VASP, after a rough start in RPBE (5 atoms): 162 s on 8 vCPUs (AMD EPYC).", "rev-vdW-DF2 single point of a molecule in VASP, after a rough start in RPBE (5 atoms): 130 s on 8 vCPUs (AMD EPYC).", "RPBE single point of a molecule in VASP, after a rough start in RPBE (5 atoms): 64 s on 8 vCPUs (AMD EPYC).", "HSE06-D3(BJ) single point of a molecule in VASP, after a rough start in RPBE (5 atoms): 86 s on 8 vCPUs (AMD EPYC)."]}